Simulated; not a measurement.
{"formula": "La6InSb", "space_group": "P4/mmm", "property": "plasma frequency and Fermi velocity", "method": {"name": "r²SCAN", "program": "The DFT code and BoltzTraP2 26.3.1", "known_error": "In our tests on 28 metals, its plasma frequencies missed the measured ones by 13% in the median and were mostly too high, most of all in the magnets Fe and FeSn, at 1.7 and 2.6 times the measured."}, "notes": ["BoltzTraP2 interpolated the bands from 500 irreducible k-points. The sums over the Fermi surface are at 300 K, without spin–orbit coupling. The plasma frequency is Drude's, unscreened. All electrons are taken to have one mean free path λ, which isn't calculated. Correlations that make electrons heavier are left out.", "These are the figures of the magnetic order that is given, and can change much with that order.", "The remaining notes are on the crystal's structure and ground state.", "r²SCAN can give a metal moments that are too large, or that the real one lacks, and can choose the wrong order."], "values": {"plasma_frequency_eV": 3.35, "rms_fermi_velocity_1e5_m_per_s": 3.44, "resistivity_times_mean_free_path_1e-16_ohm_m2": 16.3, "lowest_plasma_frequency_eV": 3.14, "highest_plasma_frequency_eV": 3.45, "resistivity_times_mean_free_path_along_best_axis_1e-16_ohm_m2": 15.4, "resistivity_times_mean_free_path_along_worst_axis_1e-16_ohm_m2": 18.3, "spin_polarisation_of_current_percent": 10}, "structure": {"cell": {"a": 5.05, "c": 10.073}, "sites": [["La", "1a", 0, 0, 0], ["La", "1b", 0, 0, 0.5], ["La", "4i", 0, 0.5, 0.2531], ["In", "1c", 0.5, 0.5, 0], ["Sb", "1d", 0.5, 0.5, 0.5]], "relaxed_in": "r²SCAN", "starting_structure": "a calculated one from the Alexandria database"}, "ground_state": {"method": "r²SCAN", "program": "dft", "energy_above_hull_meV_per_atom": 51, "magnetic_order": "ferromagnetic"}, "notes_on_the_results": {"notes": ["The plasma frequency is 3.45 eV in the ab plane and 3.14 along c, with a root mean square of 3.35.", "The resistivity times λ is 15.4 × 10⁻¹⁶ Ω m² in the ab plane and 18.3 along c, with a harmonic mean of 16.3.", "The mean plasma frequency is 2.49 eV for the majority spin and 2.24 eV for the minority spin, which add in squares. In these sums the two spins have 0.56 and 0.60 states per eV and atom, with root-mean-square velocities of 3.68 and 3.20 × 10⁵ m/s. With one relaxation time, the current's spin polarisation is 10%, in favour of the majority spin."]}, "run_times": {"this_property": ["r²SCAN single point with band energies, 7 runs (8 atoms, 392 k-points, spin-polarised): from 26 s (bands at 40 k-points) to 49 s (bands at 500 k-points) on 16 vCPUs (AMD EPYC), summing to 4.5 min.", "BoltzTraP2, band interpolation and Boltzmann transport, 4 runs (8 atoms): from 5 s (17 bands, 40 irreducible k-points) to 8 s (18 bands, 500 irreducible k-points) on 4 vCPUs (AMD EPYC), summing to 23 s.", "Together these used 74 vCPU-minutes."]}}